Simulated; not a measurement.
{"material": "amorphous SiO₂/largely crystalline HfO₂ with an oxide layer of 75% La and 25% Al", "family": "dipole layers between amorphous silica and largely crystalline hafnia", "design": {"dopant": "La", "codopant": "Al", "share": 25}, "added_cations_1e14_per_cm2": {"Al": 1.81, "La": 5.44}, "method": "Learned potentials made this structure. NEP89 quenched the two films, and PET-MAD relaxed them, and then, with every mass set to 25 u, melted the middle of the stack at 5000 K, held it at 3200 K for 4.5 ps, cooled it to 1400 K in 9 ps and then to 100 K, and relaxed it. r²SCAN at 500 eV (PAW, Γ point, dipole correction) then relaxed it for up to 12 steps, towards 0.12 eV/Å. Atoms tagged 0 stayed where the potentials put them, and those tagged 2 moved as one body. The undoped stacks' and crystalline oxides' values were calculated beforehand in the DFT code, with the same PAW files. A threshold shift is the vacuum step of a blank, which is the same stack with a layer of HfO₂, less this stack's.", "check_against_measurements": "This method missed its check: for six elements, differences between mean shifts were 0.32 V off, where 0.25 was allowed and predicting no change gives 0.44. That supports a large change's direction, and not its size. The other quantities are unchecked. Measured with Al alone, in other stacks: +40 mV for each 10¹⁴/cm² (Suarez-Segovia et al., IEEE Electron Device Letters), and +0.12 V for 0.56 nm of its oxide (Zheng et al., IEEE Transactions on Electron Devices, 2022).", "limits": "There is no silicon channel, gate metal or fixed charge, and the layer was put at the interface by hand. The potentials have no explicit long-range electrostatics. PET-MAD's energies favour large dipoles more than r²SCAN's do, so it probably exaggerates differences between layers. The slab's free faces can set its gap. The melt's height is fixed by an assumed volume for each oxide, which the added thickness mostly repeats.", "note": "This is one small glass. Its step scatters from glass to glass by 0.6 to 1.2 V, depending on the layer, so only the mean of many is a prediction. A state's shares are as the DFT code divides it among the atoms, and another division would give other shares.", "zero_of_the_shifts": "The blank only adds HfO₂ to HfO₂, which should shift nothing, yet its vacuum step lies 0.26 ± 0.05 V from that of the stack with no layer, for an unknown cause. So the zero of these shifts is unsure by about that much, and those from the blank were mostly more negative than the measured ones.", "threshold_shift_of_all_cells_V": {"mean": -0.486, "standard_error": 0.073, "cells": 128, "mean_from_the_stack_with_no_layer": -0.221}, "r2SCAN": {"vacuum_step_hafnia_less_silica_eV": -1.271, "slab_gap_eV": 4.193, "highest_filled_state_shares": {"O": 0.92, "Si": 0.0, "Hf": 0.02, "La": 0.06, "Al": 0.0}, "lowest_empty_state_shares": {"O": 0.4, "Si": 0.0, "Hf": 0.59, "La": 0.02, "Al": 0.0}, "threshold_shift_V": -0.554, "largest_force_left_eV_per_angstrom": 0.113, "dopants": {"Al": {"effective_coordination_number": 4.74, "oxygen_bond_angstrom": 1.837, "share_of_its_oxygens_on_Si": 0.0, "share_of_its_oxygens_on_Hf": 0.9}, "La": {"effective_coordination_number": 5.09, "oxygen_bond_angstrom": 2.408, "share_of_its_oxygens_on_Si": 0.16, "share_of_its_oxygens_on_Hf": 0.84}}, "Si_O_Si_bridges": 45, "oxygens_on_one_Si": 6, "O_O_bonds": 0}, "structure_from_the_learned_potentials": {"cell_angstrom": [10.5, 10.5, 29.0], "elements": "O Si O O O O O O Si Si O O O Si O O O Si O O Si O O O Si Si O Si Si Si Si O O O O O O Si Si O Si O Si O O O O O Si Si O O O Si O O O Si O O Si O Si O O Si Si O O O O O Hf O O O Hf O O O O O O O O O Hf O Hf O O O O O O O Hf O O O O O Hf O Hf O O O Hf O Hf Hf Hf O O O Hf O Hf Hf O O O Hf Hf O Hf O Hf O O Hf O O O Hf O Hf Hf Hf O Hf O O O La O Al La La O O La O O Al O O O O O La O La", "tags": "11000011000111110101000110110001100010001001010111000100100101010110100021211122221122221212212211122111121222221212111121122122212211111212211111111111111111111111", "positions_angstrom": [[0.795, 4.934, 11.135], [0.793, 1.133, 9.302], [7.84, 9.416, 5.623], [8.157, 5.403, 7.412], [1.144, 0.239, 5.87], [3.814, 4.537, 5.61], [7.089, 8.977, 10.181], [6.715, 0.936, 9.695], [5.002, 1.686, 6.145], [2.759, 5.348, 6.573], [5.724, 2.92, 5.399], [3.913, 1.208, 11.594], [4.623, 9.77, 9.988], [4.301, 10.171, 11.533], [9.174, 3.796, 12.053], [6.227, 7.416, 12.018], [7.448, 3.324, 8.921], [9.684, 5.064, 11.253], [1.737, 1.59, 7.992], [2.988, 9.459, 12.158], [8.158, 5.497, 5.785], [0.932, 2.723, 5.672], [3.029, 6.828, 5.991], [9.135, 5.13, 9.732], [9.664, 8.062, 11.597], [9.995, 9.21, 8.675], [9.731, 8.44, 10.051], [1.379, 3.427, 11.318], [6.322, 9.556, 6.189], [4.019, 7.942, 6.607], [8.679, 4.283, 8.463], [5.28, 5.84, 9.961], [0.623, 8.441, 12.154], [1.177, 5.092, 6.472], [6.14, 9.698, 7.807], [0.122, 8.522, 5.627], [1.415, 3.008, 12.862], [4.744, 5.787, 8.469], [5.435, 4.437, 5.854], [9.903, 0.354, 8.725], [5.607, 5.977, 11.554], [5.652, 0.36, 5.529], [0.051, 3.935, 6.25], [6.727, 4.941, 11.971], [9.838, 3.474, 7.644], [5.342, 2.963, 10.29], [8.956, 8.503, 7.663], [1.382, 10.494, 10.37], [1.414, 9.873, 11.898], [6.187, 2.336, 9.051], [4.578, 7.365, 8.044], [5.369, 8.294, 5.775], [9.338, 4.465, 5.296], [6.882, 8.828, 11.781], [8.583, 6.984, 5.385], [2.973, 9.179, 6.516], [0.573, 2.426, 10.254], [1.333, 9.26, 6.474], [5.412, 1.902, 7.691], [2.917, 3.502, 10.794], [9.041, 8.372, 6.041], [5.768, 9.936, 12.32], [1.845, 1.586, 6.372], [9.36, 6.523, 11.96], [5.596, 4.886, 7.416], [4.181, 2.791, 11.457], [6.118, 9.954, 9.359], [3.397, 1.702, 5.962], [0.58, 0.279, 12.938], [3.217, 5.222, 8.156], [0.969, 8.95, 8.03], [6.674, 5.241, 5.155], [6.577, 7.805, 23.418], [1.18, 5.834, 15.971], [0.033, 6.066, 23.792], [1.697, 1.132, 18.738], [7.859, 4.097, 15.932], [9.728, 2.601, 20.14], [2.475, 9.562, 23.839], [5.28, 9.554, 23.788], [2.793, 4.307, 22.015], [0.074, 4.318, 21.828], [4.106, 9.594, 20.23], [7.824, 5.934, 16.571], [2.475, 6.057, 23.833], [8.049, 0.808, 22.028], [6.575, 0.806, 23.415], [7.721, 9.559, 23.845], [3.105, 2.542, 18.242], [0.08, 0.809, 21.832], [6.6, 2.343, 19.91], [0.025, 2.57, 23.782], [2.799, 0.807, 22.024], [0.307, 0.869, 15.729], [5.33, 7.799, 21.83], [8.052, 7.812, 22.034], [1.717, 0.042, 16.879], [9.384, 4.307, 18.09], [7.12, 4.632, 18.929], [5.323, 4.304, 21.822], [2.469, 2.562, 23.834], [8.438, 8.946, 12.363], [5.321, 0.69, 19.758], [6.53, 9.755, 19.307], [4.693, 5.132, 14.265], [0.082, 7.823, 21.839], [4.749, 3.194, 12.901], [8.046, 4.313, 22.022], [3.913, 6.056, 22.305], [7.716, 2.559, 23.834], [9.164, 6.062, 22.318], [1.326, 4.311, 23.412], [5.379, 4.232, 19.724], [5.328, 0.801, 21.827], [3.038, 9.404, 16.014], [5.278, 6.05, 23.784], [5.308, 7.94, 19.612], [8.05, 1.317, 14.18], [0.039, 7.789, 19.533], [0.23, 4.558, 19.607], [5.274, 2.557, 23.781], [9.448, 9.457, 20.237], [4.732, 1.194, 17.925], [1.331, 7.812, 23.422], [1.326, 0.811, 23.416], [4.482, 6.046, 20.109], [3.915, 9.558, 22.31], [7.721, 6.055, 23.843], [9.159, 2.562, 22.308], [4.311, 7.873, 17.901], [0.031, 9.57, 23.803], [3.91, 2.558, 22.304], [4.002, 2.558, 20.156], [9.302, 6.065, 20.116], [5.887, 9.606, 16.116], [9.601, 0.154, 14.318], [7.006, 7.322, 18.826], [6.571, 4.306, 23.41], [10.462, 0.6, 19.639], [9.168, 9.562, 22.322], [2.8, 7.81, 22.027], [8.137, 2.71, 18.73], [2.774, 1.761, 16.377], [4.396, 4.106, 17.99], [9.016, 0.876, 18.329], [7.912, 9.256, 17.526], [3.328, 4.305, 15.319], [8.179, 6.034, 18.418], [1.215, 3.376, 15.019], [5.353, 1.289, 15.777], [7.256, 2.43, 16.929], [0.747, 9.38, 18.392], [7.247, 2.856, 12.466], [9.196, 9.048, 15.367], [1.652, 3.894, 18.369], [4.537, 8.432, 16.217], [9.492, 4.313, 14.946], [4.556, 6.831, 15.409], [6.361, 4.014, 14.704], [4.275, 5.852, 12.464], [9.462, 7.348, 17.908], [2.944, 5.925, 17.348], [1.342, 6.29, 19.397], [9.833, 6.725, 15.429]]}, "structure_after_r2SCAN": {"cell_angstrom": [10.5, 10.5, 29.0], "elements": "O Si O O O O O O Si Si O O O Si O O O Si O O Si O O O Si Si O Si Si Si Si O O O O O O Si Si O Si O Si O O O O O Si Si O O O Si O O O Si O O Si O Si O O Si Si O O O O O Hf O O O Hf O O O O O O O O O Hf O Hf O O O O O O O Hf O O O O O Hf O Hf O O O Hf O Hf Hf Hf O O O Hf O Hf Hf O O O Hf Hf O Hf O Hf O O Hf O O O Hf O Hf Hf Hf O Hf O O O La O Al La La O O La O O Al O O O O O La O La", "tags": "11000011000111110101000110110001100010001001010111000100100101010110100021211122221122221212212211122111121222221212111121122122212211111212211111111111111111111111", "positions_angstrom": [[0.848, 4.883, 11.081], [0.814, 1.1, 9.291], [7.84, 9.416, 5.623], [8.157, 5.403, 7.412], [1.144, 0.239, 5.87], [3.814, 4.537, 5.61], [7.154, 8.971, 10.172], [6.746, 0.914, 9.676], [5.002, 1.686, 6.145], [2.759, 5.348, 6.573], [5.724, 2.92, 5.399], [3.877, 1.116, 11.438], [4.675, 9.673, 9.964], [4.329, 10.098, 11.49], [9.159, 3.786, 11.926], [6.135, 7.413, 11.934], [7.448, 3.324, 8.921], [9.749, 5.044, 11.182], [1.737, 1.59, 7.992], [3.03, 9.374, 12.12], [8.158, 5.497, 5.785], [0.932, 2.723, 5.672], [3.029, 6.828, 5.991], [9.163, 5.174, 9.688], [9.691, 8.018, 11.577], [9.995, 9.21, 8.675], [9.753, 8.412, 10.037], [1.427, 3.375, 11.308], [6.322, 9.556, 6.189], [4.019, 7.942, 6.607], [8.679, 4.283, 8.463], [5.339, 5.77, 9.949], [0.667, 8.381, 12.109], [1.177, 5.092, 6.472], [6.14, 9.698, 7.807], [0.122, 8.522, 5.627], [1.462, 2.97, 12.842], [4.744, 5.787, 8.469], [5.435, 4.437, 5.854], [9.903, 0.354, 8.725], [5.523, 5.948, 11.565], [5.652, 0.36, 5.529], [0.051, 3.935, 6.25], [6.565, 4.949, 12.272], [9.838, 3.474, 7.644], [5.378, 2.937, 10.264], [8.956, 8.503, 7.663], [1.44, 10.414, 10.281], [1.473, 9.798, 11.803], [6.212, 2.311, 9.036], [4.578, 7.365, 8.044], [5.369, 8.294, 5.775], [9.338, 4.465, 5.296], [6.896, 8.779, 11.761], [8.583, 6.984, 5.385], [2.973, 9.179, 6.516], [0.603, 2.37, 10.26], [1.333, 9.26, 6.474], [5.412, 1.902, 7.691], [2.954, 3.444, 10.754], [9.041, 8.372, 6.041], [5.796, 9.92, 12.303], [1.845, 1.586, 6.372], [9.435, 6.469, 11.953], [5.596, 4.886, 7.416], [4.204, 2.688, 11.384], [6.162, 9.925, 9.356], [3.397, 1.702, 5.962], [0.639, 0.252, 12.787], [3.217, 5.222, 8.156], [0.969, 8.95, 8.03], [6.674, 5.241, 5.155], [7.173, 7.394, 23.146], [1.443, 5.501, 15.77], [0.629, 5.656, 23.519], [2.236, 0.756, 18.459], [8.04, 3.901, 15.94], [10.31, 2.192, 19.863], [3.071, 9.152, 23.566], [5.876, 9.143, 23.516], [3.39, 3.896, 21.742], [0.67, 3.907, 21.556], [4.656, 9.209, 19.971], [8.259, 5.823, 16.363], [3.072, 5.646, 23.56], [8.645, 0.397, 21.755], [7.171, 0.395, 23.142], [8.317, 9.148, 23.572], [3.65, 2.156, 17.919], [0.676, 0.399, 21.559], [7.168, 1.978, 19.633], [0.621, 2.159, 23.51], [3.395, 0.397, 21.751], [0.66, 0.592, 15.591], [5.926, 7.389, 21.558], [8.648, 7.402, 21.762], [2.183, -0.3, 16.601], [9.902, 3.944, 17.847], [7.591, 4.212, 18.377], [5.919, 3.893, 21.55], [3.065, 2.151, 23.561], [8.447, 8.839, 12.341], [5.856, 0.311, 19.476], [7.04, 9.364, 19.019], [4.935, 4.821, 14.051], [0.678, 7.413, 21.566], [4.831, 2.972, 12.825], [8.642, 3.903, 21.749], [4.51, 5.646, 22.033], [8.312, 2.148, 23.561], [9.76, 5.652, 22.046], [1.922, 3.9, 23.139], [5.928, 3.833, 19.416], [5.925, 0.39, 21.555], [3.509, 9.021, 15.806], [5.874, 5.639, 23.511], [5.844, 7.541, 19.372], [8.108, 0.965, 14.041], [0.627, 7.398, 19.28], [0.782, 4.141, 19.327], [5.87, 2.147, 23.508], [10.017, 9.039, 19.972], [5.249, 0.813, 17.656], [1.928, 7.402, 23.149], [1.922, 0.4, 23.144], [5.049, 5.633, 19.862], [4.511, 9.147, 22.038], [8.317, 5.644, 23.57], [9.755, 2.152, 22.036], [4.854, 7.472, 17.669], [0.627, 9.16, 23.53], [4.506, 2.147, 22.032], [4.558, 2.178, 19.869], [9.857, 5.642, 19.856], [6.411, 9.159, 15.857], [9.814, -0.018, 14.252], [7.588, 6.897, 18.749], [7.168, 3.896, 23.138], [11.025, 0.185, 19.374], [9.764, 9.152, 22.05], [3.396, 7.399, 21.754], [8.71, 2.271, 18.446], [3.238, 1.379, 16.092], [4.887, 3.758, 17.732], [9.553, 0.437, 18.09], [8.435, 8.755, 17.319], [3.599, 4.045, 15.209], [8.756, 5.671, 18.206], [1.465, 3.106, 15.075], [5.969, 0.851, 15.46], [7.8, 2.007, 16.69], [1.33, 8.986, 18.156], [7.354, 2.754, 12.487], [9.617, 8.758, 15.118], [2.134, 3.482, 18.009], [5.017, 8.07, 16.0], [9.604, 3.942, 14.837], [4.974, 6.48, 15.203], [6.566, 3.619, 14.68], [4.172, 5.739, 12.407], [10.033, 6.964, 17.688], [3.372, 5.584, 17.089], [1.899, 5.865, 19.162], [10.157, 6.366, 15.027]]}, "run_times": ["melt and quench of 2 cells with the learned potential PET-MAD, 64 runs (164 atoms): 2,437 to 4,564 s each on 4 vCPUs (AMD EPYC, Intel Xeon).", "r²SCAN relaxation, 128 runs (164 atoms): 139 to 1,220 s each on 16 vCPUs (AMD EPYC, Intel Xeon).", "HSE06 single point, 4 runs (164 atoms): 522 to 1,167 s each on 16 vCPUs (AMD EPYC, Intel Xeon)."]}